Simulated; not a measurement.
{"film": "amorphous Ga–Zn oxide (Ga:Zn = 1:2)", "defect": "one added H", "series": "Added H atoms in amorphous Ga–Zn oxide (Ga:Zn = 1:2), from site to site", "method": "Plane-wave PAW DFT in our DFT code, at the one k-point (¼, ¼, ¼) and at the film's own fixed lattice. r²SCAN found the structures, with the middle of a smooth cutoff at 330 eV in the searches and then at 540 eV. HSE06, DD-PBE0 and HISS are single points at those structures, at 510 eV. DD-PBE0 has 1/ε∞ = 0.302 of exact exchange, by the film's calculated ε∞, and HISS is a double range-separated hybrid. An even number of electrons was relaxed without spin, and then tested for a lower magnetic state in r²SCAN, but in the hybrids only at saddles with a narrow gap. \"HSE06, relaxed\" is no single point, but has each structure converged again in HSE06. At each charge DFT relaxed starting structures about the site, and for a full shell that stayed there a learned potential proposed more. The lowest form at the site was taken, which needn't be the lowest in the cell. Where hops were searched, it then settled, step by step, into any lower minimum that it reaches with its electrons kept, either over less than 0.2 eV or, if that minimum is no hop away, by a way no higher than its lowest hop. Values are for the settled form unless they say otherwise. H was searched throughout one sphere, of radius 3.5 Å about an O, so its forms lie at different places. At +1 it's a hydroxyl. At −1 it was searched as H⁻ on metal, and separately as a hydroxyl beside two electrons that metals trap within 4.2 Å of the H, and a level takes the lower of those in each method unless it says otherwise. That second search mostly began by drawing two metals together as the O between them made way. It had no learned potential, hops or settling, so how fast its form arises is unknown, and charge 0 wasn't started from it. A hop moves an O or H by over 1.5 Å to another site, or changes what an H is bonded to. It keeps any trapped electrons at every minimum and saddle on its way, and in r²SCAN has a barrier back of at least 0.15 eV. Its barrier is r²SCAN's highest saddle over the start, with no zero-point energy or correction for images. Where it has several, those within 0.1 eV of that one were tested too, and some lower ones, as where its prefactor is large. Its rate adds the waiting time over any of them that lengthens the wait by a quarter or more in some method. An untested one may still be the slowest. A rate is along that one way, and counts no time in any minimum but the start. A hop's end may fall further. A single hop may be undone, so these aren't the activation energies of diffusion. Climbing-image nudged elastic bands (NEBs) ran towards the likeliest neighbouring minima. A saddle was sought at each hump, and any that converged was relaxed down both sides, until saddles, or NEBs with no hump, joined the two ends, or a few rounds had run. The lowest hops found are given, with each sort of end in turn. Rates are from harmonic transition-state theory with quantum modes and no thermal expansion, times Skodje and Truhlar's tunnelling factor for a parabolic barrier. A prefactor is one saddle's rate divided by exp(−barrier/kT), so it includes the zero-point energy, which the barrier leaves out. Every method's rate has r²SCAN's prefactor, in which any other mode within 15 cm⁻¹ of zero counts as 15. The modes are the whole cell's, at the lower cutoff. Structures and charges are r²SCAN's. In, Ga and Zn count as bonded to O within 2.65, 2.35 and 2.5 Å, and to H within 2.45, 2.2 and 2.25. A bond to O is broken or made if it passes that by 0.15 Å on both sides. Coordinates are in Å from the O, the vacant site, the H or the middle of two H.", "film's_making": "The film is modelled by 7 cubic, periodic and stoichiometric cells of 156 atoms, with no surface and no hydrogen of their own. A learned potential cooled each from a melt, at 30 K/ps from 1,900 to 700 K, at no pressure. Most compositions were cooled more slowly, but those like this one then tend to crystallise. 1 more of this film's cells was dropped for beginning to crystallise. r²SCAN relaxed the cells to zero pressure, though a cube keeps a shear stress of about 1 GPa, and aged them: it put a vacancy (neutral, and +2) or a proton at each O, or a hydride beside each metal atom, relaxed, undid that and relaxed again, and kept any form that was over 0.04 eV lower with no O–O or metal–metal bond. A wider search can still find lower ones. A sputtered or ALD film isn't made so, and its structure may differ.", "known_errors": "At 34 sites r²SCAN's search was repeated with twice the effort and another seed. Of their 50 lowest barriers, 37 stayed within 0.05 eV. The rest moved by a median of 24%, and three several-fold, mostly as the defect began in another form. At the full cutoff and with opposite finite differences, 12 hops' r²SCAN prefactors moved by 0.08 of a decade (root mean square; 20%), but the harmonic approximation itself wasn't tested. Converged again in cells eight times as large, in r²SCAN at the lower cutoff, 61 barriers moved by 0.10 eV (root mean square; 12% of their mean), and most where the defect rearranges the film widely. Nine more had saddles whose filled level lay over r²SCAN's conduction edge or within 0.3 eV of it, and at least four of those ionised. Even with their electrons kept at the defect, the nine fell by 25% on average (17% in HSE06 at those structures), and two by over 75%. At the same structures, 31 r²SCAN barriers differed in VASP by 0.05 eV (root mean square; 6%). Against the RPA at the same structures, 36 barriers of defects with H were on average 12% lower in r²SCAN, and 7 to 8% in HSE06 and DD-PBE0, while HISS's scattered by 12%. For 24 of bare vacancies, the root mean square difference was 5% in HSE06 and DD-PBE0, 10% in r²SCAN and 14% in HISS. ", "lab_check": "We found no measurement of single hops in a film, or of H⁻'s, so only H⁺'s long-range diffusion was tested. For H⁺ in crystalline In₂O₃, HSE06's diffusivity at 450 °C was 6 times the measured one, within our bar of 30 times, but its activation energy was 44% (0.21 eV) too high, which misses our bar of 25%. In amorphous InGaZnO₄, HSE06's diffusivity (a geometric mean of eight cells) was off from four measured ones by a factor of 12 (from the logarithms' root mean square), within the bar of 30, being about 12 times too low at 100 °C and 19 times too high at 400. Its activation energy was 54% (0.44 eV) over the slope through those four, which misses the bar of 25%, and the other methods' were 46 to 68% over. The search was widened after the first comparison, in which HSE06 had a factor of 14 and 61%. The four are from one study, by way of a later paper's figure, of films rich in H whose ratio we took to be 1:1:1, and don't lie on one line: deuterium's slope up to 200 °C is 0.89 eV, and H's from 300 °C is 1.29. In crystalline ZnO, where we set no bar as measured slopes disagree, HSE06's diffusivity at 300 °C was about 85 times two measured ones, which traps may lower. Models of films' anneals and transistors' drift that were built on like calculations have missed their tests against measurements.", "cell": {"atoms": "Ga24 Zn48 O84", "side_Å": 12.61, "film's_density_g/cm³": 5.14}, "site": "cell 3, site 96, an O that was chosen at random, apart from its cell's others", "charges": [{"charge": "+1", "start": {"hydrogen_is": "a hydroxyl", "hydrogen": [{"nearest_O_Å": 1.002, "next_O_Å": 1.6, "between_those_O_Å": 2.48, "nearest_O's_metals": "Ga at 1.85 Å (4 O), Zn at 2.00 Å (4 O), Zn at 2.32 Å (5 O)"}]}, "search": "30 relaxations at neighbouring places, 59 NEBs and 73 saddles", "hops": [{"hop": "the proton moves to another O", "saddles_on_the_way": 2, "H_moves_Å": [1.71], "film's_change": {"furthest_move": "O by 0.57 Å", "move_over_0.5_Å": "1 O", "bonds_broken": "2 Zn–O", "bonds_made": "1 Zn–O"}, "saddle": {"its_unstable_mode_moves_most": "H", "hydrogen": [{"nearest_O_Å": 1.236, "next_O_Å": 1.25, "between_those_O_Å": 2.47, "nearest_O's_metals": "Ga at 1.90 Å (4 O), Zn at 1.93 Å (4 O), Zn at 2.08 Å (5 O)", "Bader_charge_e": 0.62}], "atoms_within_3.5_Å_of_the_moving_H_xyz": "H 0.00 0.00 0.00; O 1.11 0.35 0.41; O -1.06 -0.14 -0.65; Zn 1.31 1.50 -1.12; Ga -1.85 1.57 -0.63; Zn -0.32 -0.61 -2.51; Ga 1.21 1.35 2.02; O -0.37 2.57 -0.90; Zn -1.82 -2.14 -0.51; O 1.47 -2.39 0.60; Zn 2.78 -0.89 0.43; O 1.03 0.81 -2.92; O -0.30 2.30 2.22; O -0.46 -2.54 -1.93; Zn 1.40 -2.68 -1.31", "imaginary_wavenumber_cm⁻¹": 1023}, "end": {"hydrogen_is": "a hydroxyl", "hydrogen": [{"nearest_O_Å": 0.997, "next_O_Å": 1.82, "between_those_O_Å": 2.77, "nearest_O's_metals": "Ga at 1.91 Å (4 O), Zn at 2.10 Å (4 O), Zn at 2.35 Å (4 O)", "Bader_charge_e": 0.62}]}, "end_over_the_start_eV": {"r²SCAN": 0.32, "HSE06": 0.32, "DD-PBE0": 0.32, "HISS": 0.34, "HSE06, relaxed": 0.31}, "barrier's_range_across_methods": {"eV": 0.15, "percent_of_their_mean": 26}, "repeats": [{"method": "Exact exchange with RPA correlation in our DFT code, on r²SCAN's orbitals, with a screening cutoff of 200 eV and at the same k-point and structures. The program warns of so coarse a mesh, but in one InGaZnO₄ cell a 2×2×2 one moved a level and two barriers by under 0.01 eV (about 1% of a barrier)."}], "zero-point_change_eV": -0.13, "rates": {"100 °C": {"prefactor_THz": 270.0, "log10_of_the_rate_per_second": {"r²SCAN": 7.5, "HSE06": 7.0, "DD-PBE0": 6.5, "HISS": 5.4, "HSE06, relaxed": 6.9}, "range_in_decades": 2.0, "H's_rate_over_D's": 3.8}, "250 °C": {"prefactor_THz": 84.0, "log10_of_the_rate_per_second": {"r²SCAN": 9.0, "HSE06": 8.6, "DD-PBE0": 8.3, "HISS": 7.5, "HSE06, relaxed": 8.6}, "range_in_decades": 1.5, "H's_rate_over_D's": 2.6}, "400 °C": {"prefactor_THz": 47.0, "log10_of_the_rate_per_second": {"r²SCAN": 9.8, "HSE06": 9.5, "DD-PBE0": 9.3, "HISS": 8.7, "HSE06, relaxed": 9.5}, "range_in_decades": 1.1, "H's_rate_over_D's": 2.2}}}, {"hop": "the proton moves to another O", "saddles_on_the_way": 3, "H_moves_Å": [3.58], "film's_change": {"furthest_move": "Zn by 1.23 Å", "move_over_0.5_Å": "1 Zn and 3 O", "bonds_broken": "5 Zn–O", "bonds_made": "3 Zn–O"}, "saddle": {"its_unstable_mode_moves_most": "H", "hydrogen": [{"nearest_O_Å": 1.223, "next_O_Å": 1.26, "between_those_O_Å": 2.46, "nearest_O's_metals": "Ga at 1.87 Å (4 O), Zn at 2.00 Å (4 O), Zn at 2.10 Å (5 O)", "Bader_charge_e": 0.62}], "atoms_within_3.5_Å_of_the_moving_H_xyz": "H 0.00 0.00 0.00; O -1.11 0.50 0.10; O 1.22 -0.23 -0.21; Zn -0.18 2.38 0.05; O 0.64 1.54 1.77; Zn -1.54 0.69 -1.84; Zn 1.48 0.63 -2.03; Zn -0.41 0.16 2.61; Ga 2.28 0.66 1.19; O -0.04 1.87 -1.99; Ga -2.66 -0.02 1.02; Zn 1.90 -2.11 -0.65; Zn -1.40 -2.52 -0.59; O -1.44 -1.23 -2.27; O -2.37 -1.82 0.88; O 0.36 -2.99 -1.39; O 0.17 -1.59 2.98", "imaginary_wavenumber_cm⁻¹": 1026}, "end": {"hydrogen_is": "a hydroxyl", "hydrogen": [{"nearest_O_Å": 0.987, "next_O_Å": 1.87, "between_those_O_Å": 2.82, "nearest_O's_metals": "Ga at 2.03 Å (5 O), Zn at 2.08 Å (4 O), Zn at 2.12 Å (4 O)", "Bader_charge_e": 0.6}]}, "end_over_the_start_eV": {"r²SCAN": 0.76, "HSE06": 0.85, "DD-PBE0": 0.86, "HISS": 0.87, "HSE06, relaxed": 0.84}, "barrier_eV": {"r²SCAN": 1.05, "HSE06": 1.18, "DD-PBE0": 1.22, "HISS": 1.24, "HSE06, relaxed": 1.17}, "barrier's_range_across_methods": {"eV": 0.19, "percent_of_their_mean": 17}, "zero-point_change_eV": -0.1, "other_saddles_that_slow_it": [{"over_r²SCAN's_highest_eV": {"r²SCAN": -0.02, "HSE06": -0.11, "DD-PBE0": -0.14, "HISS": -0.13}, "imaginary_wavenumber_cm⁻¹": 201, "zero-point_change_eV": 0.0, "prefactor_THz": {"100 °C": 6.1, "250 °C": 7.2, "400 °C": 8.1}}, {"over_r²SCAN's_highest_eV": {"r²SCAN": -0.12, "HSE06": -0.19, "DD-PBE0": -0.2, "HISS": -0.19}, "imaginary_wavenumber_cm⁻¹": 32, "zero-point_change_eV": 0.01, "prefactor_THz": {"100 °C": 5.0, "250 °C": 6.5, "400 °C": 7.6}}], "rates": {"100 °C": {"prefactor_THz": 2700.0, "log10_of_the_rate_per_second": {"r²SCAN": -1.1, "HSE06": -1.7, "DD-PBE0": -1.9, "HISS": -2.3, "HSE06, relaxed": -1.7}, "range_in_decades": 1.2, "H's_rate_over_D's": 1.0}, "250 °C": {"prefactor_THz": 870.0, "log10_of_the_rate_per_second": {"r²SCAN": 2.9, "HSE06": 2.5, "DD-PBE0": 2.3, "HISS": 2.0, "HSE06, relaxed": 2.5}, "range_in_decades": 0.9, "H's_rate_over_D's": 1.0}, "400 °C": {"prefactor_THz": 510.0, "log10_of_the_rate_per_second": {"r²SCAN": 5.1, "HSE06": 4.8, "DD-PBE0": 4.7, "HISS": 4.4, "HSE06, relaxed": 4.8}, "range_in_decades": 0.7, "H's_rate_over_D's": 1.0}}, "notes": ["Its rates, and H's over D's (in r²SCAN), count the other saddles given too, while the barrier and the prefactor beside them are those of r²SCAN's highest alone. A height over it is from single points at both saddles, as the search left them, with spin tested only at a narrow gap. Relaxed HSE06 takes HSE06's."]}, {"hop": "the proton moves to another O", "saddles_on_the_way": 1, "H_moves_Å": [2.37], "film's_change": {"furthest_move": "O by 0.64 Å", "move_over_0.5_Å": "2 O and 1 Zn", "bonds_broken": "1 Ga–O and 1 Zn–O", "bonds_made": "2 Zn–O"}, "saddle": {"its_unstable_mode_moves_most": "H", "hydrogen": [{"nearest_O_Å": 1.155, "next_O_Å": 1.26, "between_those_O_Å": 2.39, "nearest_O's_metals": "Zn at 1.95 Å (4 O), Zn at 1.98 Å (4 O), Zn at 2.08 Å (5 O)", "Bader_charge_e": 0.6}], "atoms_within_3.5_Å_of_the_moving_H_xyz": "H 0.00 0.00 0.00; O 1.05 0.10 0.48; O -0.92 -0.19 -0.85; Zn 0.84 1.25 -1.24; Zn 1.06 -1.87 0.31; Ga -1.93 -1.31 0.14; Zn 1.20 1.10 2.15; O -0.58 2.48 -0.96; O -0.73 -2.76 0.02; Zn -0.69 -0.70 -2.70; O -2.20 -0.54 1.84; O -0.37 2.30 2.12; O 0.90 0.38 -3.01; O 2.48 -1.74 -1.11; Zn -2.01 1.34 2.53", "imaginary_wavenumber_cm⁻¹": 577}, "end": {"hydrogen_is": "a hydroxyl", "hydrogen": [{"nearest_O_Å": 0.972, "next_O_Å": 2.08, "between_those_O_Å": 2.51, "nearest_O's_metals": "Zn at 1.97 Å (4 O), Zn at 2.11 Å (5 O), Zn at 2.15 Å (5 O)", "Bader_charge_e": 0.56}]}, "end_over_the_start_eV": {"r²SCAN": 0.84, "HSE06": 0.84, "DD-PBE0": 0.8, "HISS": 0.73}, "barrier_eV": {"r²SCAN": 1.07, "HSE06": 1.05, "DD-PBE0": 1.04, "HISS": 0.99, "HSE06, relaxed": 1.05}, "barrier's_range_across_methods": {"eV": 0.08, "percent_of_their_mean": 8}, "zero-point_change_eV": -0.06, "rates": {"100 °C": {"prefactor_THz": 88.0, "log10_of_the_rate_per_second": {"r²SCAN": -0.6, "HSE06": -0.3, "DD-PBE0": 0.0, "HISS": 0.6, "HSE06, relaxed": -0.3}, "range_in_decades": 1.1, "H's_rate_over_D's": 3.1}, "250 °C": {"prefactor_THz": 46.0, "log10_of_the_rate_per_second": {"r²SCAN": 3.3, "HSE06": 3.5, "DD-PBE0": 3.7, "HISS": 4.1, "HSE06, relaxed": 3.5}, "range_in_decades": 0.8, "H's_rate_over_D's": 2.3}, "400 °C": {"prefactor_THz": 32.0, "log10_of_the_rate_per_second": {"r²SCAN": 5.5, "HSE06": 5.6, "DD-PBE0": 5.8, "HISS": 6.1, "HSE06, relaxed": 5.6}, "range_in_decades": 0.6, "H's_rate_over_D's": 1.9}}, "notes": ["At the end, relaxing in HSE06 led to another structure, with a move of 0.5 Å, so that has no value."]}], "notes": ["It also shifts to and from a neighbouring place, over less than 0.2 eV and with too low a barrier back to count as a hop."]}, {"charge": "−1", "start": {"hydrogen_is": "H on metal", "hydrogen": [{"nearest_O_Å": 2.718, "its_metals": "Zn at 1.67 Å (3 O), Zn at 1.76 Å (3 O)", "Bader_charge_e": -0.45}]}, "search": "40 relaxations at neighbouring places, 26 NEBs and 37 saddles", "ionising": "It can give electrons to the conduction band, as it becomes a hydroxyl. In r²SCAN the lowest such way found has its top 2.11 eV over the start. That is only an upper bound, and has no rate, since the band lies well over its true edge at this k-point.", "hops": [{"hop": "H moves among the metals", "saddles_on_the_way": 3, "H_moves_Å": [2.0], "film's_change": {"furthest_move": "Zn by 1.27 Å", "move_over_0.5_Å": "5 Zn and 1 O", "bonds_broken": "3 Zn–O", "bonds_made": "1 Ga–O and 4 Zn–O"}, "saddle": {"its_unstable_mode_moves_most": "Zn", "hydrogen": [{"nearest_O_Å": 2.571, "its_metals": "Zn at 1.72 Å (3 O), Zn at 2.19 Å (3 O)", "Bader_charge_e": -0.47}], "atoms_within_3.5_Å_of_the_moving_H_xyz": "H 0.00 0.00 0.00; Zn 1.69 -0.29 -0.06; Zn -1.36 0.87 1.47; Zn 0.63 2.15 -1.26; O 1.90 1.71 0.23; O -2.58 -0.50 1.35; O 2.20 -1.50 1.40; O -0.20 1.78 2.60; O 0.84 1.05 -2.87; Zn -3.04 -1.13 -0.36; O -2.75 0.18 -1.75; Zn -0.04 -0.66 -3.21; Ga 1.52 2.10 2.05; O 2.85 -0.86 -1.71", "imaginary_wavenumber_cm⁻¹": 83}, "end": {"hydrogen_is": "H on metal", "hydrogen": [{"nearest_O_Å": 2.63, "its_metals": "Zn at 1.69 Å (3 O), Zn at 1.75 Å (4 O)", "Bader_charge_e": -0.46}]}, "end_over_the_start_eV": {"r²SCAN": 0.29, "HSE06": 0.31, "DD-PBE0": 0.31, "HISS": 0.38, "HSE06, relaxed": 0.31}, "barrier's_range_across_methods": {"eV": 0.12, "percent_of_their_mean": 19}, "repeats": [{"method": "Exact exchange with RPA correlation in our DFT code, on r²SCAN's orbitals, with a screening cutoff of 200 eV and at the same k-point and structures. The program warns of so coarse a mesh, but in one InGaZnO₄ cell a 2×2×2 one moved a level and two barriers by under 0.01 eV (about 1% of a barrier)."}], "zero-point_change_eV": -0.06, "rates": {"100 °C": {"prefactor_THz": 8.9, "log10_of_the_rate_per_second": {"r²SCAN": 4.3, "HSE06": 4.5, "DD-PBE0": 4.3, "HISS": 2.8, "HSE06, relaxed": 4.5}, "range_in_decades": 1.7, "H's_rate_over_D's": 1.2}, "250 °C": {"prefactor_THz": 6.3, "log10_of_the_rate_per_second": {"r²SCAN": 6.6, "HSE06": 6.7, "DD-PBE0": 6.6, "HISS": 5.5, "HSE06, relaxed": 6.7}, "range_in_decades": 1.2, "H's_rate_over_D's": 1.1}, "400 °C": {"prefactor_THz": 5.4, "log10_of_the_rate_per_second": {"r²SCAN": 7.9, "HSE06": 8.0, "DD-PBE0": 7.9, "HISS": 7.1, "HSE06, relaxed": 8.0}, "range_in_decades": 0.9, "H's_rate_over_D's": 1.1}}}, {"hop": "from H on metal to a hydroxyl", "saddles_on_the_way": 3, "H_moves_Å": [2.35], "film's_change": {"furthest_move": "Zn by 1.37 Å", "move_over_0.5_Å": "3 Zn and 2 O", "bonds_broken": "4 Zn–O", "bonds_made": "1 Ga–O and 4 Zn–O"}, "saddle": {"its_unstable_mode_moves_most": "H", "hydrogen": [{"nearest_O_Å": 1.298, "next_O_Å": 2.86, "between_those_O_Å": 3.16, "nearest_O's_metals": "Ga at 1.87 Å (4 O), Zn at 1.96 Å (4 O), Zn at 2.19 Å (3 O)", "Bader_charge_e": 0.09}], "atoms_within_3.5_Å_of_the_moving_H_xyz": "H 0.00 0.00 0.00; O 0.74 1.00 0.38; Zn 1.44 -1.02 -0.12; Zn -0.51 -0.80 -1.69; Zn 0.28 1.94 -1.27; Ga 0.92 1.72 2.09; O 0.43 0.69 -2.74; O -2.50 -0.19 -1.71; O 1.95 -1.90 1.47; Zn -2.28 0.88 2.16; O -2.87 -0.71 1.44; O 2.59 -1.21 -1.76; O -0.69 1.50 2.92; O -1.48 2.78 -1.36; Zn -3.17 -1.37 -0.28", "imaginary_wavenumber_cm⁻¹": 1385}, "end": {"hydrogen_is": "a hydroxyl", "hydrogen": [{"nearest_O_Å": 0.971, "next_O_Å": 2.35, "between_those_O_Å": 2.74, "nearest_O's_metals": "Zn at 2.01 Å (4 O), Ga at 2.06 Å (5 O), Zn at 2.25 Å (3 O)", "Bader_charge_e": 0.55}], "trapped_electrons": {"of_the_highest_filled_level": "Zn with 3 O has 19% (and gains 0.54 e), Zn with 3 O has 17% (and gains 0.44 e)", "closest_of_those_metals": "Zn–Zn at 2.45 Å, against 3.41 in the perfect film"}}, "end_over_the_start_eV": {"r²SCAN": 1.14, "HSE06": 1.25, "DD-PBE0": 1.41, "HISS": 1.72}, "barrier_eV": {"r²SCAN": 1.72, "HSE06": 1.84, "DD-PBE0": 1.96, "HISS": 2.19, "HSE06, relaxed": 1.84}, "barrier's_range_across_methods": {"eV": 0.47, "percent_of_their_mean": 25}, "zero-point_change_eV": -0.09, "rates": {"100 °C": {"prefactor_THz": 2900.0, "log10_of_the_rate_per_second": {"HSE06": -9.4, "DD-PBE0": -11.0, "HISS": -14.1, "HSE06, relaxed": -9.4}, "range_in_decades": 4.6, "H's_rate_over_D's": 4.2}, "250 °C": {"prefactor_THz": 730.0, "log10_of_the_rate_per_second": {"HSE06": -2.9, "DD-PBE0": -4.0, "HISS": -6.2, "HSE06, relaxed": -2.9}, "range_in_decades": 3.3, "H's_rate_over_D's": 2.1}, "400 °C": {"prefactor_THz": 460.0, "log10_of_the_rate_per_second": {"HSE06": 0.9, "DD-PBE0": 0.0, "HISS": -1.7, "HSE06, relaxed": 0.9}, "range_in_decades": 2.6, "H's_rate_over_D's": 1.8}}, "notes": ["At the saddle, in r²SCAN, the highest filled level lies over the conduction edge or within 0.3 eV of it, so in a larger cell the band may take its electrons.", "At the end, in r²SCAN and HSE06, the highest filled level lies over the conduction edge or within 0.3 eV of it, so in a larger cell the band may take its electrons.", "At the end, relaxing in HSE06 led to another structure, with a move of 2.1 Å, so that has no value."]}]}], "note_on_the_runs": "A run of rough relaxations has up to four, with the time of all and the steps of the longest.", "run_times": ["rough r²SCAN relaxations of a search, in our DFT code, 19 runs (157 atoms): 135 to 1,602 s each on 4 vCPUs (AMD EPYC, Intel Xeon).", "rough r²SCAN bands, with their saddles and descents, in our DFT code, 85 runs (157 atoms): 189 to 5,481 s each on 4 vCPUs (AMD EPYC, Intel Xeon).", "r²SCAN saddle search and single point, in our DFT code, 6 runs (157 atoms): 217 to 781 s each on 8 vCPUs (AMD EPYC, Intel Xeon).", "single points in HSE06, DD-PBE0, HISS, with the search for lower states, in our DFT code, 10 runs (157 atoms): 39 to 93 s each on one H100.", "HSE06 saddle search and single point, in our DFT code, 5 runs (157 atoms): 22 to 33 s each on one H100.", "r²SCAN relaxation and single point, in our DFT code, 5 runs (157 atoms): 166 to 463 s each on 8 vCPUs (AMD EPYC, Intel Xeon).", "HSE06 relaxation and single point, in our DFT code, 5 runs (157 atoms): 24 to 38 s each on one H100.", "the whole cell's rough r²SCAN force constants, by finite differences, in our DFT code, 9 runs (157 atoms): 153 to 206 s each on one H100.", "single point with r²SCAN, then the RPA, in our DFT code, 4 runs (157 atoms): 78 to 84 s each on one H100.", "single points in r²SCAN, HSE06, DD-PBE0, HISS, with the search for lower states, in our DFT code, 3 runs (157 atoms): 38 to 67 s each on one H100."]}